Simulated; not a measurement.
{"material": "amorphous Si₇₁Al₂₉ oxynitride with 65% N", "family": "silicate glasses and oxynitrides", "design": {"base": "Si", "second": "Al", "second_percent": 29, "third": null, "third_percent": 0, "fourth": null, "fourth_percent": 0, "nitrogen": 65}, "nominal_atomic_percent": {"Al": 12.08, "N": 37.92, "O": 20.42, "Si": 29.58}, "method": "The learned potential PET-MAD-S 1.6 cooled 6 melts of about 101 atoms (starting temperature 3900 to 4200 K) at 85 to 93 K/ps, with its pressure corrected to DFT's, to 45% of their starting temperature, and then to 300 K in a few ps. r²SCAN+rVV10 then relaxed each glass's atoms and volume at 0 K. Springs kept the hot anions from pairing. So fast a quench leaves more disorder than a real glass has, and the composition may really crystallise or unmix. VASP then calculated the cells in r²SCAN+rVV10 at one k-point, without spin. A cell counts as relaxed if no force is over 0.15 eV/Å. A learned potential proposes how the ions follow a strain or a field, and directions in which it slides are pinned. That can leave one cell's modulus a fifth too high. The moduli are Voigt's averages, an upper bound. Neighbours are counted within 1.32 times the cation's usual distance to its three nearest anions, and their means are over the cations. The mean bond length averages each kind of bond's median. The formation energy is from the elements' crystals and molecules, whose runs had their own cutoff and k-meshes, with no correction. The electrons' responses are plain r²SCAN's. The spectrum is of independent electrons on a finer mesh, with the empty bands raised by HSE06's shift. Tauc's line is fitted where α is 30,000 to 200,000 per cm, and no gap is given where it ends well below the cells' lowest transitions. The index is at 633 nm, from ε∞ in a finite field, with that spectrum's dispersion.", "check_against_measurements": {"summary": "Against measurements on dense films and bulk glasses of oxides and oxynitrides, this method's mean error, and its root-mean-square error in a change, were: density 1% low and 5% (45 cases); Young's modulus 18% low and 21% (29 cases); index 1% high and 3% (34 cases); dielectric constant κ 3% low and 37% (76 cases); Tauc gap 13% low and 23% (31 cases, and 1 with no value). Over amorphous materials of all sorts, they were 1% high and 2% for 50 bond lengths, and 1% high and 13% for 53 coordination numbers. No formation energy or thermal conductivity was compared.", "properties": {"density": {"bar": "met", "least_change_taken_as_resolved": "12%"}, "Young's modulus": {"bar": "missed, with an error in a change of 21% (23% among films), against a bar of 11% and 64% for predicting no change", "least_change_taken_as_resolved": "26%"}, "refractive index": {"bar": "missed, with an error in a change of 4.1% among films, against a bar of 3.5% and 19% for predicting no change", "least_change_taken_as_resolved": "7%"}, "dielectric constant κ": {"bar": "missed, with an error in a change of 37% (45% among films), against a bar of 15% and 90% for predicting no change", "least_change_taken_as_resolved": "57%"}, "Tauc gap": {"bar": "missed, with an error in a change of 23%, against a bar of 9% and 39% for predicting no change", "least_change_taken_as_resolved": "26%"}, "mean bond length": {"bar": "missed, with an error in a change of 2.7% among films, against a bar of 2% and 22% for predicting no change", "least_change_taken_as_resolved": "4%"}, "mean coordination number": {"bar": "missed, with an error in a change of 13% (15% among films), against a bar of 10% and 69% for predicting no change", "least_change_taken_as_resolved": "17%"}}}, "density_g_per_cm3": {"mean": 2.905, "standard_error": 0.028, "cells": 6}, "youngs_modulus_gpa": {"mean": 184.234, "standard_error": 4.193, "cells": 6}, "refractive_index": {"mean": 1.87, "standard_error": 0.012, "cells": 4}, "static_dielectric_constant": {"mean": 7.913, "standard_error": 0.274, "cells": 4}, "tauc_gap_ev": {"mean": 4.906, "standard_error": 0.162, "cells": 4}, "mean_coordination": {"mean": 4.06, "standard_error": 0.018, "cells": 6}, "mean_bond_length_angstrom": {"mean": 1.755, "standard_error": 0.003, "cells": 6}, "formation_energy_ev_per_atom": {"mean": -1.727, "standard_error": 0.003, "cells": 6}, "reuss_lower_bound_on_youngs_modulus_gpa": 173.968, "neighbours": {"Al": {"N": {"number": 2.726, "median_distance_angstrom": 1.888}, "O": {"number": 1.411, "median_distance_angstrom": 1.813}}, "N": {"Al": {"number": 0.869, "median_distance_angstrom": 1.888}, "Si": {"number": 2.31, "median_distance_angstrom": 1.732}}, "O": {"Al": {"number": 0.831, "median_distance_angstrom": 1.813}, "Si": {"number": 1.548, "median_distance_angstrom": 1.649}}, "Si": {"N": {"number": 2.955, "median_distance_angstrom": 1.732}, "O": {"number": 1.073, "median_distance_angstrom": 1.649}}}, "spectrum": {"note": "Near and below the gap it includes the defect states that so fast a quench leaves.", "photon_energy_ev": [3.9, 4.4, 4.9, 5.4, 5.9, 6.4, 6.9, 7.4, 7.9], "epsilon_2": [0.003, 0.016, 0.051, 0.157, 0.299, 0.639, 1.074, 1.582, 2.122]}, "notes_on_the_results": {"remarks": ["HSE06's highest filled and lowest empty levels at Γ, which may be a defect's, lie 4.20, 4.64, 3.88, 3.79 eV apart in the cells. It puts the six levels on each side of the gap 0.92 eV further apart, on average, than r²SCAN does.", "Tauc's line is fitted to the cells' mean r²SCAN spectrum of independent electrons, raised by that much, where α is 30,000 to 200,000 cm⁻¹. α first reaches 10,000 cm⁻¹ at 5.05 eV and 100,000 cm⁻¹ at 6.50 eV.", "The cells' own indices are 1.871, 1.878, 1.837, 1.893, and those cells' mean density is 2.896 g/cm³."]}, "run_times": ["melt and quench on the learned potential PET-MAD-S 1.6 (with VASP's single points, to correct its pressure), 6 runs (98 to 103 atoms): 4,408 to 7,972 s each on 4 vCPUs (AMD EPYC, Intel Xeon).", "r²SCAN+rVV10 relaxation in VASP, 6 runs (98 to 103 atoms): 160 to 471 s each on 16 vCPUs (AMD EPYC, Intel Xeon).", "r²SCAN response to a field in VASP, 4 runs (98 to 103 atoms): 482 to 956 s each on 16 vCPUs (AMD EPYC, Intel Xeon).", "r²SCAN+rVV10 force constants in VASP, 4 runs (98 to 103 atoms): 422 to 662 s each on 16 vCPUs (AMD EPYC, Intel Xeon).", "r²SCAN+rVV10 elastic constants in VASP, 6 runs (98 to 103 atoms): 529 to 853 s each on 16 vCPUs (AMD EPYC, Intel Xeon).", "HSE06 levels in VASP, 4 runs (98 to 103 atoms): 84 to 250 s each on 16 vCPUs (AMD EPYC, Intel Xeon).", "r²SCAN optical spectrum in VASP, 4 runs (98 to 103 atoms): 417 to 597 s each on 16 vCPUs (AMD EPYC, Intel Xeon)."]}